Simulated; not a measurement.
{"formula": "Rb2HgSnTe4", "space_group": "I-42m", "property": "lattice thermal conductivity", "of": {"temperature_K": 600}, "method": {"name": "the phonons' Boltzmann equation with three-phonon, four-phonon and isotope scattering, and wave-like tunnelling between branches, on forces from r²SCAN+rVV10", "program": "The DFT code, phono3py 4.13 and FourPhonon 1.3, with our own scripts for the force constants", "known_error": "In our tests near 300 K, some in PBEsol, crystals that were too anharmonic for this method or had imaginary modes came out at 0.3 to 4 times the measured value."}, "notes": ["Wavevectors q are in the reciprocal axes of the conventional cell.", "The values leave out spin–orbit coupling.", "The remaining notes are on the crystal's structure and ground state.", "Without spin–orbit coupling, a narrow gap in r²SCAN+rVV10 of a compound of Sb, Te, Hg or Tl can be too wide as well as too narrow.", "With spin–orbit coupling a gap in r²SCAN+rVV10 is usually too narrow, so it needn't be nearer the real one than the gap without."], "caution": "Some of these results are doubtful; see the notes after them.", "structure": {"cell": {"a": 8.789, "c": 7.418}, "sites": [["Rb", "4c", 0, 0.5, 0], ["Hg", "2a", 0, 0, 0], ["Sn", "2b", 0, 0, 0.5], ["Te", "8i", 0.1726, 0.1726, 0.2615]], "relaxed_in": "r²SCAN+rVV10", "starting_structure": "a measured one from the Crystallography Open Database"}, "values": {"conductivity_W_per_m_K": null}, "ground_state": {"method": "r²SCAN+rVV10", "program": "dft", "energy_above_hull_meV_per_atom": 0, "magnetic_order": "none"}, "notes_on_the_results": {"notes": ["The conductivity isn't settled, since in displacements as large as thermal motion's at 600 K the cubic forces are 34.5% of the harmonic ones, and we trust force constants of the lattice at rest only up to 30%. The fitted force constants give no imaginary phonon.", "Its phonons' widths are on average 8.9% of their frequencies, where we trust this perturbation theory only up to 8%. The solution itself came to 0.37 W/(m K), as a mean over directions. That and the figures below may be far off, and count as no values. In our tests, crystals that were too anharmonic mostly came out at 0.4 to 0.9 times their measured conductivities, but CuI at 4 times. The force constants were fitted to the forces in 140 randomly displaced supercells, with Born charges found by perturbation theory with r²SCAN.", "By direction, the solution came to 0.30 W/(m K) in the plane of a and b, and 0.51 along c.", "The heat capacity is 1.15 MJ/(m³ K). In displacements as large as classical thermal motion's, the cubic forces are 35% of the harmonic ones. The strongest bonds set that figure, which says little of a loosely held atom. Over all the modes, most of which carry little heat, the phonons' widths are on average 8.9% of their frequencies. Four-phonon collisions make 20% of the scattering of those that carry the heat.", "Half of the heat is carried by phonons below 21 cm⁻¹, and nine tenths below 63, in a spectrum that reaches 196 and whose widest gap runs from 137 to 176. Half is carried by free paths of over 7.2 nm, in modes that hold 0.89% of the heat capacity. Half is carried by phonons that are faster than 1.2 km/s, and half by those that live longer than 5.5 ps. These medians follow whichever modes still carry the heat, so more scattering can raise them.", "By frequency, in steps of 10 cm⁻¹ from zero, the shares of the heat are 10, 38, 16, 9, 11, 5, 4 and 3%, with 4% above 80. By branch, counted from the lowest at each wavevector, the first 6 carry 18, 24, 28, 3, 9 and 3%, and the other 18 together 15%.", "These are the 8 modes with the largest shares of the heat on this mesh of 1,458 wavevectors, each with its number of equivalent wavevectors, its frequency, speed and lifetime, and their joint share: branch 3 at q = (1/9, 0, 0), ×4, 10 cm⁻¹, 2.3 km/s, 34 ps, 4.5%; branch 2 at q = (1/9, 0, 1/9), ×8, 10 cm⁻¹, 1.6 km/s, 36 ps, 4.2%; branch 3 at q = (0, 0, 1/9), ×2, 15 cm⁻¹, 2.9 km/s, 32 ps, 4.0%; branch 3 at q = (1/9, 0, 1/9), ×8, 16 cm⁻¹, 2.5 km/s, 12 ps, 3.5%; branch 2 at q = (1/9, 1/9, 1/9), ×8, 12 cm⁻¹, 1.5 km/s, 28 ps, 2.6%; branch 2 at q = (1/9, 0, 0), ×4, 6 cm⁻¹, 1.3 km/s, 53 ps, 2.4%; branch 1 at q = (1/9, 0, 0), ×4, 5 cm⁻¹, 1.3 km/s, 50 ps, 2.2%; branch 2 at q = (2/9, 1/9, 1/9), ×16, 16 cm⁻¹, 1.4 km/s, 14 ps, 2.0%. The modes nearest Γ also stand for the longer waves that the mesh misses, so their shares, and those of the lowest frequencies, depend on the mesh. The four-phonon rates are sampled at random, so the lifetime and share of a mode that is scattered mostly that way can be far off.", "It would be 20% higher without four-phonon scattering, the same with one isotope of each element, and the same by relaxation times. Tunnelling between modes gives 26% of it, or 0.10 W/(m K), which is left out of the shares of the heat above. Our own correction for the longest sound waves, which phono3py's mesh samples poorly, gives 9% of the conductivity. In grains of 100 nm, whose walls scatter every phonon, it is 0.32 W/(m K), or 86% as much. That includes 0.10 W/(m K) of tunnelling, which was calculated again with the walls' scattering added to the modes' widths. Of the heat in those grains, tunnelling aside, half is carried below 25 cm⁻¹ and nine tenths below 67, and the lowest three branches carry 65%. With tunnelling, the conductivity within such a grain is 0.26 W/(m K) along a, 0.26 along b and 0.45 along c. Tunnelling isn't calculated again for the mean values without four-phonon scattering and with one isotope of each element, but is held at 0.10 W/(m K).", "By the fitted force constants, the lowest optical mode at Γ is 29 cm⁻¹, with 49% of its kinetic energy on Hg, 29% on Te and 15% on Rb; and the lowest mode of the waves that double the cell, at q = (1/2, 1/2, 0), is 24 cm⁻¹, moving the atoms mostly along c, with 53% of its kinetic energy on Te, 27% on Hg and 13% on Sn. Under 40 cm⁻¹ the fit can be off by tens of cm⁻¹, and can hide a weak instability. A mode can be low because its atoms are heavy, so these shares needn't show which atom is held most loosely.", "At 600 K its phonons are strongly damped. Heat then also shifts their frequencies, which is left out, and can change the value by a third or more.", "A separate calculation of its harmonic spectrum, by frozen waves, found no imaginary mode at its own wavevectors."]}, "run_times": {"this_property": ["Drawing of randomly displaced supercells: 3 s on 4 vCPUs (AMD EPYC).", "r²SCAN+rVV10 single point, 142 runs: from 6 s (24 atoms, 9 k-points) to 26 s (40 atoms, 2×2×2 k-mesh) on 16 vCPUs (AMD EPYC), summing to 33 min.", "r²SCAN+rVV10 single point, 2 runs (24 atoms, 2×2×2 k-mesh): 19 to 27 s each on 4 vCPUs (AMD EPYC).", "r²SCAN DFPT permittivity and Born charges with their ground state (8 atoms, 5×5×5 k-mesh, further k-points of its own for the field's response): 29 s on 16 vCPUs (AMD EPYC).", "phono3py and FourPhonon, phonon Boltzmann transport with three-phonon scattering and randomly sampled four-phonon processes, after a fit of force constants to given forces (8 atoms, 1,458 three-phonon q-points): 2.9 min on 16 vCPUs (AMD EPYC).", "Together these used 9.9 vCPU-hours."]}}